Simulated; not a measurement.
{"formula": "Ba5Al5Sn", "space_group": "P-6m2", "property": "phonon-limited electrical resistivity", "method": {"name": "Harmonic phonons and their coupling to the electrons by linear response in PBEsol, with spin–orbit coupling, and then the Boltzmann equation, whose result our own script scales to the converged plasma energy", "program": "dft", "known_error": "In our tests on 16 heavy metals it gave 0.6 to 1.3 times the measured resistivities, and typically 0.85 times."}, "notes": ["The mesh of phonons stands for a supercell 11 Å wide. The electrons' smearing of 0.4 eV, with which the phonons were calculated, can hide a weak charge-density wave. For the sums over the Fermi surface, the phonons and their coupling were interpolated onto a much denser mesh.", "The resistivity that is given without an axis is the inverse of the conductivity's mean over directions, the mean free path is a mean too, and the plasma energy a root mean square.", "In our tests on 19 superconductors, which were without spin–orbit coupling, λ in PBEsol missed the value inferred from experiment by a factor of 1.4 on average.", "It's in PBEsol since we don't run r²SCAN's linear response with spin–orbit coupling."], "caution": "Some of these results are doubtful; see the notes after them.", "values": {"resistivity_300K_microohm_cm": 86, "resistivity_by_axis_300K_microohm_cm": {"a": 88, "c": 83}, "resistivity_rise_300K_percent_per_K": 0.35, "resistivity_77K_microohm_cm": 16, "resistivity_of_8nm_wire_along_best_of_three_axes_300K_microohm_cm": 100, "current_weighted_mean_free_path_300K_nm": 6.0, "drude_lifetime_300K_fs": 11, "electronic_thermal_conductivity_by_wiedemann_franz_300K_W_per_m_K": 8.5, "plasma_energy_eV": 2.3, "plasma_energy_by_axis_eV": {"a": 2.3, "c": 2.3}, "root_mean_square_fermi_speed_1e6_m_per_s": 0.43, "states_of_both_spins_at_fermi_level_per_eV_per_atom": 0.34, "electron_phonon_coupling_lambda": 0.35, "transport_electron_phonon_coupling": 0.36, "phonon_energy_below_which_half_of_the_transport_coupling_lies_meV": 10, "phonon_energy_below_which_half_of_the_resistivity_at_77K_lies_meV": 9.0}, "structure": {"cell": {"a": 6.062, "c": 11.252}, "sites": [["Ba", "1a", 0, 0, 0], ["Ba", "2h", "1/3", "2/3", 0.3277], ["Ba", "2i", "2/3", "1/3", 0.2006], ["Al", "2g", 0, 0, 0.3256], ["Al", "3k", 0.8221, 0.1779, 0.5], ["Sn", "1c", "1/3", "2/3", 0]], "relaxed_in": "r²SCAN", "starting_structure": "a calculated one from the Materials Project"}, "ground_state": {"method": "r²SCAN", "program": "dft", "energy_above_hull_meV_per_atom": 0, "magnetic_order": "none"}, "notes_on_the_results": {"notes": ["The values aren't for the structure given, but for the one to which it relaxes again in PBEsol without spin–orbit coupling, where its volume is 4.8% smaller.", "In μΩ cm, the resistivity is 1207 times the transport coupling, λ_tr, over the square of the plasma energy in eV, times 0.97 for how fully 300 K excites the phonons, and times 1.08 for the rest: the current favours the states that scatter least, and the bands change within kT of the Fermi level. The rise with temperature and the value at 77 K are by Ziman's formula, which at 77 K lay 10 to 80% above the full Boltzmann equation in our tests.", "The wire is a square one along c, the best of three directions at right angles, whose walls scatter every electron diffusely. Wires in other directions may differ: in our two tests on cubic metals, they gave up to 7% more in NiAl, and about twice as much in ReO₃.", "The mean free path isn't scaled to the converged plasma energy, and its convergence with the mesh for the Fermi surface wasn't checked. With an eighth of the points on the mesh for the Fermi surface, the resistivity comes out within 1%, and the wire's differs by under 1%. The density of states on the mesh for the Fermi surface is 6% below the converged one, so λ is probably about as much too low. The figure that is given for the states at the Fermi level is the converged one, and not the mesh's. The phonons' own mesh wasn't refined. At q = (0, 0, 0.5) and q = (0.5, 0, 0.5) in the reciprocal axes of the cell that is given, where a distortion would double the primitive cell, the phonons are merely interpolated, so an instability there could be missed."]}, "run_times": {"this_property": ["PBEsol single point, 2 runs (11 atoms): 8 s (32 k-points) and 18 s (405 k-points) on 4 vCPUs (Intel Xeon).", "PBEsol relaxation (11 atoms, 144 k-points, 5 steps): 31 s on 4 vCPUs (Intel Xeon).", "PBEsol+SOC DFPT electron–phonon coupling with its ground state, Boltzmann resistivity and Eliashberg equations (11 atoms, 108 k-points, 4-point q-mesh, 2,048-point fine k- and q-mesh): 65 min on 60 vCPUs (Intel Xeon).", "Together these used 65 vCPU-hours."]}}